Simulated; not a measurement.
{"formula": "Li2CrV3O8", "space_group": "C2/c", "property": "relaxed structure and formation energy", "method": {"name": "r²SCAN+U (U = 1 eV on Cr and 1 eV on V)", "program": "dft", "known_error": "On oxides and halides with a U in our tests, it missed measured formation enthalpies by 0.03 eV per atom and volumes by 1% on average. Its competing phases and elements may have used any of our builds. Put on one zero, their energies agreed within 0.13 meV per atom in nine of ten, but about one magnetic run in fifty ended in another state."}, "notes": ["A learned potential took the relaxation's first steps, and DFT finished it. No distortion of lower symmetry was looked for, except any that an order of spins or orbitals brings, so the crystal may be unstable against one.", "The hull is built from a list of measured and predicted phases of these elements, in the same method. Most of those were relaxed by a learned potential and then loosely by DFT, which in a few left the potential's cell as it was.", "The energies of the metals with a U, and of O₂, F₂ and Cl₂, each have a shift that is fitted to measured formation enthalpies.", "A label such as V1 counts that element's sites, in the structure's order.", "The formation energy is relative to bcc Li, Cr's fitted energy, V's fitted energy and O₂'s fitted energy.", "In our tests on oxides, the gap in r²SCAN with a U missed measured ones by 0.5 eV on average, and was about as often too wide as too narrow.", "r²SCAN+U can choose the wrong magnetic order, or give one to a crystal that really has none."], "caution": "Some of these results are doubtful; see the notes after them.", "values": {"formation_energy_eV_per_atom": -2.464, "energy_above_hull_meV_per_atom": 22, "band_gap_eV": 0.51, "gap_is_direct": false, "least_direct_gap_eV": 0.55, "density_g_per_cm3": 4.08, "volume_Å3_per_atom": 10.09, "magnetic_order": "ferrimagnetic", "kind_of_order_is_decided_in_this_method": true, "net_moment_μB_per_formula_unit": 1.0, "dimensions_of_bonding": 3, "is_polar": false, "nearest_neighbours_Å": {"V–O": 1.88, "Li–O": 1.93, "Cr–O": 1.98}, "neighbours": {"Li": "4 O (1 at 1.93, 1 at 1.96 and 2 at 1.99 Å) [LiO₄ tetrahedron]", "Cr": "6 O (2 at 1.98, 2 at 1.99 and 2 at 2.00 Å) [CrO₆ octahedron, angles 81 to 99°]", "V1": "6 O (4 at 1.97 and 2 at 2.05 Å) [VO₆ octahedron, angles 82 to 98°]", "V2 and V3": "6 O at 1.88 to 2.04 Å [VO₆ octahedron, angles 82 to 98°]", "O1": "3 V (1 at 1.89, 1 at 1.98 and 1 at 2.05 Å) and 1 Li at 1.99 Å", "O2, O3 and O4": "1 Li at 1.93 to 1.99 Å, 2 V at 1.88 to 2.04 Å and 1 Cr at 1.98 to 2.00 Å"}, "shortest_distances_of_other_pairs_Å": {"V–V": 2.86, "Cr–V": 2.92, "Li–Cr": 3.33, "Li–V": 3.36, "Li–Li": 3.56}, "lowest_mixture_of_other_formulas": [{"formula": "V3O5", "space_group": "P-1", "share_of_atoms": 0.381, "formation_energy_eV_per_atom": -2.519, "structure_is_from": "the Materials Project"}, {"formula": "Li3VO4", "space_group": "Pmn2_1", "share_of_atoms": 0.381, "formation_energy_eV_per_atom": -2.5, "structure_is_from": "the Materials Project"}, {"formula": "Cr2O3", "space_group": "R-3c", "share_of_atoms": 0.179, "formation_energy_eV_per_atom": -2.375, "structure_is_from": "the Materials Project"}, {"formula": "V2O3", "space_group": "C2/c", "share_of_atoms": 0.059, "formation_energy_eV_per_atom": -2.517, "structure_is_from": "the Materials Project"}], "energy_above_that_mixture_meV_per_atom": 22}, "structure": {"cell": {"a": 10.05, "b": 5.956, "c": 9.904, "beta": 107.59}, "sites": [["Li", "8f", 0.1857, 0.2499, 0.3109], ["Cr", "4c", 0.25, 0.25, 0], ["V", "4a", 0, 0, 0], ["V", "4b", 0, 0.5, 0], ["V", "4e", 0, 0.7589, 0.25], ["O", "8f", 0.1071, 0.2579, 0.6225], ["O", "8f", 0.1119, 0.2511, 0.1065], ["O", "8f", 0.1174, 0.4767, 0.8841], ["O", "8f", 0.1208, 0.0267, 0.8772]], "relaxed_in": "r²SCAN+U (U = 1 eV on Cr and 1 eV on V)", "before_relaxation": {"source": "a calculated one from the Materials Project", "space_group": "C2/c", "cell": {"a": 10.261, "b": 6.064, "c": 10.133, "beta": 107.7}, "sites": [["Li", "8f", 0.1848, 0.247, 0.3096], ["Cr", "4c", 0.25, 0.25, 0], ["V", "4a", 0, 0, 0], ["V", "4b", 0, 0.5, 0], ["V", "4e", 0, 0.7554, 0.25], ["O", "8f", 0.1068, 0.2613, 0.6246], ["O", "8f", 0.1115, 0.2531, 0.1055], ["O", "8f", 0.1173, 0.4776, 0.8847], ["O", "8f", 0.1195, 0.0313, 0.8753]]}}, "notes_on_the_results": {"notes": ["Through its 4 O, Li shares corners with 3 Cr and 9 V. Through its 6 O, Cr shares edges with 6 V, and corners with 6 Li. Through its 6 O, each V shares edges with 2 Cr and 4 V, and corners with 6 Li.", "Another structure of this formula, one from the Materials Project in space group C2/m, is level with the crystal, and has nearly the same volume.", "Occupations of the d shells' natural orbitals, out of 1 for each spin, with U = 1 eV on Cr and 1 eV on V: Cr, majority 0.99, 0.97 × 2, 0.31, 0.30 and minority 0.26, 0.24, 0.10 × 2, 0.09; V1, majority 0.98, 0.78, 0.32, 0.25, 0.16 and minority 0.26, 0.23, 0.12, 0.09 × 2; V2, majority 0.97, 0.38, 0.31, 0.24, 0.21 and minority 0.32, 0.29, 0.17, 0.15, 0.11; V3, majority 0.98, 0.38, 0.35, 0.26, 0.25 and minority 0.31, 0.27, 0.15 × 2, 0.10.", "The electrons with a U may settle in several states, and this is the lowest that a search found in this cell.", "The band gap is indirect, from the zone-boundary point k = (1, 0, 0) to the zone-boundary point k = (0.5, 0.5, 0). Both edges of the gap belong to the majority spin. The least direct gap within one spin lies at the zone-boundary point k = (0.5, 0.5, 0). Here k is in the reciprocal axes of the conventional cell."]}, "run_times": {"relaxation_and_ground_state": ["The learned potential PET-OMat, first guess at the structure, which DFT may not use (28 atoms): 11 s on 4 vCPUs (AMD EPYC).", "r²SCAN+U single point, 67 runs (spin-polarised): from 14 s to 71 s (both of those: 28 atoms, 64 k-points, light settings) on 16 vCPUs (Intel Xeon), summing to 37 min.", "r²SCAN+U single point, 3 runs (28 atoms, light settings): from 10 s to 29 s (both of those: 24 k-points, spin-polarised) on 4 vCPUs, summing to 60 s.", "r²SCAN+U search for the lowest filling of the orbitals, 2 runs (28 atoms, 15 k-points, spin-polarised, light settings): 52 s to 4.7 min each on 4 vCPUs (Intel Xeon).", "r²SCAN+U relaxation, 11 runs (28 atoms, spin-polarised): from 30 s (64 k-points, 10 steps) to 3.4 min (64 k-points, 12 steps) on 16 vCPUs, summing to 20 min.", "r²SCAN+U single point with band energies, 2 runs (28 atoms, 192 k-points, spin-polarised): 38 s (bands at 36 k-points) and 69 s (bands at 150 k-points) on 16 vCPUs (Intel Xeon).", "Together these used 16 vCPU-hours."]}}